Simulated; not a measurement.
{"formula": "Ca3WO6", "space_group": "R-3", "property": "band gap", "method": {"name": "HSE06, without phonons or spin–orbit coupling, but for the values that name the coupling", "program": "dft"}, "notes": ["The change that spin–orbit coupling makes to the gap is from HSE06 made self-consistent with it.", "Coordinates of k are in the reciprocal axes of the conventional cell."], "values": {"band_gap_eV": 4.9, "gap_type": "direct", "valence_top_at": "zone-boundary point k = (0.5, 0.5, 0)", "conduction_bottom_at": "zone-boundary point k = (0.5, 0.5, 0)", "least_direct_gap_eV": 4.9, "band_gap_with_spin_orbit_eV": 4.83, "least_direct_gap_with_spin_orbit_eV": 4.83}, "measured": ["Measured on Ca3WO6 (P21/c): band gap 3.6 eV (powder, diffuse reflectance)."], "structure": {"cell": {"a": 9.358, "c": 10.968}, "sites": [["Ca", "18f", 0.0415, 0.2697, 0.2057], ["W", "3a", 0, 0, 0], ["W", "3b", 0, 0, 0.5], ["O", "18f", 0.0261, 0.1773, 0.896], ["O", "18f", 0.0275, 0.1852, 0.4039]], "relaxed_in": "r²SCAN", "starting_structure": "a calculated one from the Alexandria database"}, "ground_state": {"method": "r²SCAN", "program": "dft", "energy_above_hull_meV_per_atom": 0, "band_gap_eV": 3.81, "band_gap_with_spin_orbit_eV": 3.74, "magnetic_order": "none"}, "notes_on_the_results": {"on_the_method": {"known_error": "In our tests on 35 oxides of early transition metals to which it gave over 4 eV, HSE06's gap was always wider than the measured one, mostly an edge of absorption, by 1.0 eV on average."}}, "run_times": {"this_property": ["HSE06 single point with band energies, 2 runs (20 atoms, 3×3×3 k-mesh, bands at 2 k-points): 20 to 21 s each on 16 vCPUs (AMD EPYC).", "HSE06+SOC single point with band energies (20 atoms, 3×3×3 k-mesh, bands at 2 k-points): 95 s on 32 vCPUs (AMD EPYC).", "Together these used 62 vCPU-minutes."]}}